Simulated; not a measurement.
{"formula": "Cu2Al2SeS3", "space_group": "C2", "property": "band gap", "method": {"name": "HSE06, without phonons or spin–orbit coupling, but for the values that name the coupling", "program": "dft", "known_error": "In our tests on 80 compounds of Cu or Ag, HSE06 missed the measured gap by 0.35 eV on average, and was usually too narrow."}, "values": {"band_gap_eV": 2.85, "gap_type": "direct", "valence_top_at": "Γ", "conduction_bottom_at": "Γ", "least_direct_gap_eV": 2.85, "band_gap_with_spin_orbit_eV": 2.84}, "structure": {"cell": {"a": 11.871, "b": 5.365, "c": 5.37, "beta": 116.58}, "sites": [["Cu", "4c", 0.1321, 0, 0.8675], ["Al", "4c", 0.1274, 0.5206, 0.3838], ["Se", "2a", 0, 0.2625, 0], ["S", "2b", 0, 0.7577, 0.5], ["S", "4c", 0.2501, 0.2653, 0.7412]], "relaxed_in": "r²SCAN", "starting_structure": "a calculated one from the Open Quantum Materials Database"}, "ground_state": {"method": "r²SCAN", "program": "dft", "energy_above_hull_meV_per_atom": 5, "band_gap_eV": 2.02, "magnetic_order": "none"}, "notes_on_the_results": {"notes": ["The gap with spin–orbit coupling is HSE06's, less the 0.01 eV that the coupling takes from the gap in r²SCAN on this structure."]}, "run_times": {"this_property": ["HSE06 single point with band energies (8 atoms, 60 k-points, bands at 2 k-points): 42 s on 16 vCPUs (AMD EPYC).", "r²SCAN+SOC single point with band energies (8 atoms, 60 k-points, with a search for the band edges): 54 s on 16 vCPUs (AMD EPYC).", "Together these used 26 vCPU-minutes.", "Of these, the runs added for a study of the band edges with spin–orbit coupling used 14 vCPU-minutes."]}}